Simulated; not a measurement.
{"formula": "Pd4CuSb", "space_group": "C2/m", "property": "Mössbauer parameters", "of": {"nucleus": "121Sb"}, "method": {"name": "r²SCAN", "program": "dft", "known_error": "In our tests its isomer shifts missed 16 measured ones by 0.5 mm/s on average, and its quadrupole couplings missed 83 measured ones of various elements, three of them Sb's, by 10% in the median."}, "notes": ["The parameters are for atoms at rest. Velocities are for the γ ray of 37.13 keV. The coupling is eQVzz, for the ground level's tabulated quadrupole moment Q of −543 mb (Stone, IAEA, INDC(NDS)-0833, 2021).", "The isomer shift is against InSb, from the density at the nucleus by a straight line that is fitted to the measured shifts of 16 sites. In our tests that line put InSb itself at +0.47 mm/s, and not at zero. How well it ranks similar crystals hasn't been tested.", "Spin–orbit coupling is left out, which can move the gradients at and beside Sb. In our tests it moved some heavy elements' by next to nothing, and Bi's in Bi₂Se₃ by over half."], "values": {"sites": {"Sb": {"isomer_shift_mm_per_s": 1.4, "quadrupole_coupling_mm_per_s": -2.2, "Vzz_1e21_V_per_m2": 5.03, "asymmetry": 0.13, "Vzz_axis": "towards a neighbouring Cu"}}}, "structure": {"cell": {"a": 8.966, "b": 3.827, "c": 5.644, "beta": 108.76}, "sites": [["Pd", "4i", 0.3329, 0, 0.1642], ["Pd", "4i", 0.3422, 0, 0.6761], ["Cu", "2a", 0, 0, 0], ["Sb", "2c", 0, 0, 0.5]], "relaxed_in": "r²SCAN", "starting_structure": "a calculated one from the Alexandria database"}, "ground_state": {"method": "r²SCAN", "program": "dft", "energy_above_hull_meV_per_atom": 59, "magnetic_order": "none"}, "notes_on_the_results": {"notes": ["By Löwdin's projections, Sb's valence shell holds 1.58 s and 3.25 p electrons, of which the p orbital along the axis of Vzz holds 1.08 electrons, and the two across it 1.09 each on average. These counts move charge from anions to cations, so they compare only between sites with like neighbours, and to about 0.03 electron. In our tests an imbalance of under 0.2 electron followed the gradient poorly. In a few test crystals an s electron was worth about −19 mm/s of shift, and a p electron +1.", "The remaining notes are on the crystal's structure and ground state.", "Another structure of this formula, one from Alexandria in space group C2/m too but with its atoms arranged differently, lies 27 meV per atom below the crystal."]}, "run_times": {"this_property": ["r²SCAN single point with electric field gradients, 2 runs (6 atoms): 21 s (2,112 k-points) and 67 s (4,500 k-points) on 16 vCPUs.", "r²SCAN single point (6 atoms, 972 k-points): 66 s on 4 vCPUs (Intel Xeon).", "Together these used 28 vCPU-minutes."]}}